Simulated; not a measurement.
{"formula": "La2C2Bi", "space_group": "C2/c", "property": "Bader charges", "method": {"name": "r²SCAN, with Bader's analysis of the density", "program": "our DFT code", "known_error": "In our tests on over 100 crystals, our DFT code's and VASP's mean charges of an element differed by 0.01 e in the median, and by about 0.3 e at most, in perchlorates, where our DFT code's match a calculation with all the electrons."}, "notes": ["A Bader charge is not an oxidation state: in a salt it's usually smaller, and in an alloy it also counts how the atoms share the space.", "Our own script averages the atoms' charges, and gives any maximum of the density on a bond between two like atoms of a non-metal or metalloid to those atoms.", "Electrons between the atoms, as in an electride, count as an atom's unless the density has a maximum there.", "The values leave out spin–orbit coupling."], "values": {"mean_charges_e": {"La": 1.68, "C": -0.92, "Bi": -1.52}, "mean_basin_volumes_Å3": {"La": 23.3, "C": 16.5, "Bi": 45.5}}, "structure": {"cell": {"a": 14.539, "b": 4.477, "c": 7.864, "beta": 102.29}, "sites": [["La", "8f", 0.1418, 0.1939, 0.1295], ["C", "8f", 0.2385, 0.3538, 0.5481], ["Bi", "4e", 0, 0.7003, 0.25]], "relaxed_in": "r²SCAN", "starting_structure": "a calculated one from the Alexandria database"}, "ground_state": {"method": "r²SCAN", "program": "our DFT code", "energy_above_hull_meV_per_atom": 93, "magnetic_order": "none"}, "run_times": {"this_property": ["Our DFT code, r²SCAN single point with Bader charges (10 atoms, 432 k-points): 9 s on 16 vCPUs (AMD EPYC)."]}}